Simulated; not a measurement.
{"formula": "Sr5SnTe6", "space_group": "C2/m", "property": "Bader charges", "method": {"name": "r²SCAN+rVV10, with Bader's analysis of the density", "program": "our DFT code", "known_error": "In our tests on over 100 crystals, our DFT code's and VASP's mean charges of an element differed by 0.01 e in the median, and by about 0.3 e at most, in perchlorates, where our DFT code's match a calculation with all the electrons."}, "notes": ["A Bader charge is not an oxidation state: in a salt it's usually smaller, and in an alloy it also counts how the atoms share the space.", "Our own script averages the atoms' charges, and gives any maximum of the density on a bond between two like atoms of a non-metal or metalloid to those atoms.", "The values leave out spin–orbit coupling.", "The remaining notes are on the crystal's structure and ground state.", "The gap in r²SCAN+rVV10 is typically 20 to 30% too narrow, by our tests."], "values": {"mean_charges_e": {"Sr": 1.48, "Sn": 0.8, "Te": -1.36}, "mean_basin_volumes_Å3": {"Sr": 20.6, "Sn": 26.8, "Te": 51.0}}, "structure": {"cell": {"a": 8.113, "b": 14.05, "c": 8.114, "beta": 109.47}, "sites": [["Sr", "2a", 0, 0, 0], ["Sr", "4g", 0, 0.333, 0], ["Sr", "4h", 0, 0.1665, 0.5], ["Sn", "2d", 0, 0.5, 0.5], ["Te", "4i", 0.2551, 0, 0.7461], ["Te", "8j", 0.2456, 0.3364, 0.7462]], "relaxed_in": "r²SCAN+rVV10", "starting_structure": "a calculated one from the Alexandria database"}, "ground_state": {"method": "r²SCAN+rVV10", "program": "our DFT code", "energy_above_hull_meV_per_atom": 24, "magnetic_order": "none"}, "run_times": {"this_property": ["Our DFT code, r²SCAN+rVV10 single point with Bader charges (12 atoms, 96 k-points): 16 s on 16 vCPUs (AMD EPYC)."]}}